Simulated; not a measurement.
{"property": "core-level binding energies and their shifts (XPS)", "surface": "bare Pd(111)", "species": "Cl2 (chlorine), after a reaction on the surface. It is split into 2 × Cl (bonded to the surface's Pd). Within the adsorbate 1 Cl–Cl bond opened.", "structure_from": "r²SCAN+rVV10 in our DFT code relaxed it, after a search with a learned potential. That search was for the whole adsorbate and met this product on the way, so other products may lie lower, and the barrier to it wasn't calculated. In that functional it lies at -4.22 eV from the clean slab and the free adsorbate.", "series": ["Core levels of the products of the adsorption of chlorinating gases on bare Pd(111), changing the gas", "Core levels of the products of the adsorption of Cl2 on the close-packed faces of bare metals, changing the metal"], "slab": "The slab was cut from the bulk crystal, with 4 atomic layers. The lowest 2 are held at the bulk's places. Here its cell has 64 Pd and 2 Cl in all, on 1.05 nm², which makes 0.95 of the added species per nm².", "definition": "A binding energy is the energy that takes one electron out of that atom's core shell, with the other electrons relaxed and the nuclei held, as in the main line of an X-ray photoelectron spectrum (XPS). It counts from the Fermi level. For a shift from a gas, the clean face's work function is added. A shift is this line less the other, so that a positive one is a higher binding energy. Its initial-state part is the change in the depth of the shell's Kohn–Sham level without a hole, and its final-state part is the rest, which is negative where the hole is better screened. Satellites, multiplets and vibrations are left out.", "method": "Plane-wave PAW DFT in VASP 6.6.1, in r²SCAN, RPBE and PBEsol, all on that one structure, with a cutoff of 450 eV, real-space projectors, Gaussian smearing of 0.15 eV, a shifted 3×3 mesh, and the Coulomb kernel cut off across the vacuum. The PAW files are Pd and Cl_GW. Each energy is the difference of two self-consistent total energies, with and without the hole (ΔSCF). The hole is spherical and has no spin, and the rest of the core is frozen. The runs have no spin. The electron goes to the Fermi level. Our own classical correction, for a charge and its mirror image with the calculated dipole, takes out the repulsion of the hole's periodic images. Charges are Bader's, from critic2, and count the hole's own. They're only a rough guide to a shift, since a hole makes its atom's basin swell, and the border between two atoms of one element moves easily. So a species' gain of Bader electrons overstates what the hole draws from the slab, most of all where its atom is bonded to the surface. A bond here is a distance within about 0.4 Å of the sum of two covalent radii.", "scale": "The calculation gives only differences, so each functional is made to match one measured line of each element, which no shift depends on: Cl 2p3/2 at 207.39 eV in HCl gas (as given by Beach, 1985); Pd 3d5/2 at 335.08 eV from the Fermi level in palladium (as given by NIST Technical Note 1289).", "known_errors": "Our lab check was on faces of metals, clean and with atoms or small molecules. r²SCAN missed 19 measured shifts of the substrate's own top atoms by 0.07 eV on average, or 20% of their mean size (RPBE by 0.06 eV and PBEsol by 0.06 eV), and by 0.1 at most, and had the right sign in 15 of the 15 of 0.2 eV or more. It missed 34 binding energies by 0.20 eV on average, or 0.05% (RPBE by 0.26 eV and PBEsol by 0.27 eV), and by 0.7 at most. In a change of those from one species or surface to another it missed by 0.29 eV, or 23% of the changes' mean size. That met our own marks. On the molecules by which we chose the PAW files, r²SCAN's shifts differed on average from those of all-electron PySCF, whose whole core relaxes, by 0.09 eV for Cl (3%; 7 molecules; 0.03 eV in the final-state part alone) and 0.12 eV for Pd (in a shift of only 0.0; 2 molecules; 0.01 eV in the final-state part alone). In tests on Al, Cu or Ru, a line moved by 0.02 eV on average and 0.07 at most with the holes twice as far apart, at the same coverage (6 holes, in PBEsol); by 0.01 eV on average and 0.02 at most with a finer k-mesh (6 holes, in PBEsol); by 0.04 eV on average and 0.14 at most with a cutoff of 600 eV and exact projectors (6 holes, in r²SCAN). At the top of a tall species the holes' distance moved one by 0.11 eV. No thicker slab of a metal was tested. No shift of a surface species from a free molecule was checked against measurements, and such a one also has the error of the face's vacuum level. The lines are for this coverage, and include the field of the species in the other cells. In three PBEsol tests outside metals, a quarter of the coverage moved a line by 0.14 to 0.37 eV, or 14 to 27% of the species' change to the vacuum level. A line also depends on its structure: bonds 0.02 Å shorter moved one molecule's Hf 4f by 0.22 eV.", "substrate": {"about": "Its own lines are of a hole in a supercell of 64 atoms of the bulk crystal, at the slab's calculated lattice. The scales' crystals have lattices of their own, so even a pure metal's line can differ a little from the one that sets its scale.", "binding_energy_eV": {"Pd 3d5/2": {"r²SCAN": 335.09, "RPBE": 335.09, "PBEsol": 335.09}}, "clean_face's_work_function_eV": {"r²SCAN": 5.28, "RPBE": 5.08, "PBEsol": 5.4}, "work_function_with_the_species_in_r²SCAN_eV": 5.41}, "lines": [{"line": "Cl 2p3/2", "atom": "Cl1", "which_is": "Cl, bonded to 3 Pd of the surface", "atoms_like_it_with_itself": 2, "bond_lengths_ang": {"surface Pd": [2.42, 2.43, 2.43]}, "height_over_the_clean_face's_outermost_heavy_atom_ang": 1.8, "binding_energy_eV": {"r²SCAN": 198.01, "RPBE": 198.12, "PBEsol": 198.16}, "shifts": [{"from": "free Cl2's Cl bonded to Cl", "eV": {"r²SCAN": -4.63, "RPBE": -4.64, "PBEsol": -4.35}, "initial-state_part_in_r²SCAN_eV": -0.55, "final-state_part_in_r²SCAN_eV": -4.08}], "in_r²SCAN": {"bader_charge_without_and_with_the_hole_e": [-0.38, 0.01], "species'_gain_of_bader_electrons_with_the_hole": 0.63, "correction_for_the_hole's_images_already_included_eV": -0.01}}, {"line": "Pd 3d5/2", "atom": "Pd2", "which_is": "surface Pd bonded to 9 Pd, and to Cl of the species", "atoms_like_it_with_itself": 6, "bond_lengths_ang": {"Pd": "2.70 to 2.90", "species Cl": [2.43]}, "height_over_the_clean_face's_outermost_heavy_atom_ang": 0.0, "binding_energy_eV": {"r²SCAN": 335.02, "RPBE": 335.0, "PBEsol": 335.01}, "shifts": [{"from": "the substrate's own line", "eV": {"r²SCAN": -0.07, "RPBE": -0.08, "PBEsol": -0.08}, "initial-state_part_in_r²SCAN_eV": -0.15, "final-state_part_in_r²SCAN_eV": 0.08}], "in_r²SCAN": {"bader_charge_without_and_with_the_hole_e": [0.09, 0.25], "range_of_the_like_atoms'_initial-state_shifts_from_this_one_eV": [-0.08, 0.03], "correction_for_the_hole's_images_already_included_eV": 0.0}}], "agreement_of_the_functionals": {"shifts_whose_sign_they_agree_on": 1, "shifts_whose_sign_they_disagree_on": 0, "other_shifts_within_0.1_eV_of_zero_in_one_or_more": 1, "their_mean_span": "0.15 eV, or 7% of the shifts' mean size"}, "clean_face's_top_atoms'_binding_energies_in_r²SCAN_eV": ["Pd bonded to 9 Pd, 0.0 Å deep: 334.83", "Pd bonded to 12 Pd, 2.2 Å deep: 335.02"], "structure": {"about": "In Å, with z along the outward normal. The atoms with lines are numbered, and the rest of the species and the slab's nearest atoms follow.", "cell_ang": [[11.004, 0.0, 0.0], [-5.502, 9.529, 0.0], [0.0, 0.0, 19.0]], "atoms": ["Cl1 0.00 0.00 0.00", "Pd2 -1.46 -3.97 -1.77", "Cl -0.01 -4.79 0.00", "Pd 1.43 0.83 -1.77", "Pd 0.00 -1.65 -1.79", "Pd -1.45 0.82 -1.77", "Pd -0.01 -6.44 -1.77", "Pd 1.44 -3.96 -1.77", "Pd -2.74 -3.20 -4.02", "Pd -4.17 -3.97 -1.78", "Pd -2.77 -6.35 -1.80", "Pd -2.80 -1.60 -1.79", "Pd -1.38 -5.57 -4.04", "Pd -0.01 -3.17 -4.02"]}, "run_times": ["the ground state of a slab in VASP, in PBEsol and then RPBE and then r²SCAN (66 atoms): 1,275 s on 16 vCPUs (Intel Xeon).", "a core hole of a slab in VASP, in PBEsol and then RPBE and then r²SCAN, 2 runs (66 atoms): 2,069 to 2,966 s each on 16 vCPUs (AMD EPYC)."]}